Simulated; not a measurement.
{"formula": "Tl2Ac2HfS6", "space_group": "C2/m", "property": "electric field gradients and quadrupole couplings", "method": {"name": "r²SCAN+rVV10", "program": "dft", "known_error": "In our tests on 74 crystals, 83 quadrupole couplings of various elements lay typically 10% from the measured ones, and within 25% four times in five, though small ones can be far off."}, "notes": ["The gradients are for atoms at rest. Vzz is the tensor's principal value of largest size. A coupling is the size of eQVzz/h, for the isotope's tabulated quadrupole moment Q (Stone, IAEA, INDC(NDS)-0833, 2021). A site's number counts its element's sites in the structure's order.", "Spin–orbit coupling is left out, which can move the gradients at and beside Tl and Hf. In our tests it moved some heavy elements' by next to nothing, and Bi's in Bi₂Se₃ by over half.", "We haven't compared a gradient at Tl and Ac with measurement, so the known error doesn't cover it.", "The remaining notes are on the crystal's structure and ground state.", "The gap in r²SCAN+rVV10 is typically 20 to 30% too narrow, by our tests."], "caution": "Some of these results are doubtful; see the notes after them.", "values": {"sites": {"Tl": {"Vzz_1e21_V_per_m2": -7.1, "asymmetry": 0.19}, "Ac": {"Vzz_1e21_V_per_m2": 18.3, "asymmetry": 0.35}, "Hf": {"Vzz_1e21_V_per_m2": 0.41, "asymmetry": 0.28, "isotope": "177Hf", "quadrupole_coupling_size_MHz": 33.0, "highest_NQR_line_MHz": 7.02}, "S1": {"Vzz_1e21_V_per_m2": 1.1, "asymmetry": 0.06, "Vzz_axis": "at 58° to its shortest bond (to Hf)", "isotope": "33S", "quadrupole_coupling_size_MHz": 1.85, "highest_NQR_line_MHz": 0.925}, "S2": {"Vzz_1e21_V_per_m2": -2.33, "asymmetry": 0.8, "Vzz_axis": "at 88° to its shortest bond (to Hf)", "isotope": "33S", "quadrupole_coupling_size_MHz": 3.91, "highest_NQR_line_MHz": 2.15}}}, "structure": {"cell": {"a": 7.332, "b": 12.443, "c": 7.643, "beta": 108.4}, "sites": [["Tl", "4g", 0, 0.1687, 0], ["Ac", "4h", 0, 0.3344, 0.5], ["Hf", "2c", 0, 0, 0.5], ["S", "4i", 0.2172, 0, 0.2909], ["S", "8j", 0.2146, 0.147, 0.7001]], "relaxed_in": "r²SCAN+rVV10", "starting_structure": "a calculated one from the Alexandria database"}, "ground_state": {"method": "r²SCAN+rVV10", "program": "dft", "energy_above_hull_meV_per_atom": 114, "magnetic_order": "none"}, "notes_on_the_results": {"notes": ["By Löwdin's projections, S1's p orbital along the axis of Vzz holds 1.53 electrons, and the two across it 1.56 each on average; S2's p orbital along the axis of Vzz holds 1.59 electrons, and the two across it 1.53 each on average. These counts move charge from anions to cations, so they compare only between sites with like neighbours, and to about 0.03 electron. In our tests an imbalance of under 0.2 electron followed the gradient poorly.", "Where the asymmetry is near 1, Vzz's sign and axis say little."]}, "run_times": {"this_property": ["r²SCAN+rVV10 single point with electric field gradients (11 atoms, 5×5×5 k-mesh): 25 s on 16 vCPUs (Intel Xeon).", "r²SCAN+rVV10 single point (11 atoms, 5×5×5 k-mesh): 20 s on 16 vCPUs (Intel Xeon).", "Together these used 12 vCPU-minutes."]}}